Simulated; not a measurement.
{"material": "amorphous Hf₀.₅Zr₀.₅O₁.₂₂N₀.₅₂ on GaN", "family": "amorphous insulators on GaN and silicon carbide", "design": {"channel": "GaN", "host": "Hf", "guest": "Zr", "share": 0.5, "nitrogen": 0.3}, "what": "one periodic stack of amorphous Hf₀.₅Zr₀.₅O₁.₂₂N₀.₅₂ and GaN(0001), with two interfaces", "formula": "Ga120Hf20Zr20H18N144O53", "method": "Quenched from the melt with the learned potential PET-MAD, and partly relaxed in r²SCAN with the channel's inner planes held. The barriers use this stack's line-up, HSE06 edges for the channel, and dielectric-dependent PBE0 edges for the vibrating glass. The channel is two mirrored halves, whose backs are capped with hydrogen and face each other across a gap.", "check_against_measurements": {"summary": "Barriers for holes were compared with 18 photoemission values from three groups, mostly of simple oxides on GaN. A change of insulator within one group's values was 0.63 eV off, against 1.03 eV for predicting no change, but among the metal oxides alone it was hardly better than predicting no change. Barriers for electrons failed the same check (1.6 eV off, no better than no change), and oxynitrides, the interface's own dipole and the other properties are unchecked.", "properties": {"barrier for holes": {"bar": "missed, with an error in a change of 0.63 eV, where 0.5 was allowed and predicting no change gives 1.03", "least_change_taken_as_resolved": "0.65 eV"}}, "failed": {"barrier for electrons": "an error in a change of 1.63 eV, against a bar of 0.50 and 1.60 for predicting no change"}}, "known_limit": "Against 12 measured cases on GaN and SiC, ten of this method's conduction edges were within about 0.8 eV, as often high as low. MgO's was about 3 eV too low, and that of an oxide of Al and Ti 1.5 eV too high. So a change in the barrier for electrons between insulators was no better than predicting none.", "caveats": ["By our own rule, a cell is partly crystallised if its cations' strongest Bragg peak is over half a perfect crystal's. Glassy ones have 0.15 to 0.4 of it, and some lie between.", "The hybrid's gaps of these glasses can miss those of real films by about 2 eV either way. Silica's is 9.9 eV against a measured 8.9 (Afanas'ev and Stesmans, 2000), and MgO's barriers on GaN are 2.3 eV for holes and 0.1 for electrons, against a measured 1.2 and 2.8 (Supardan and colleagues, 2019)."], "against_photoemission": "This very pair wasn't compared. In the check's HfO₂ on GaN, the barrier for holes is 0.31 eV above the median of 2 series of measurements (whose values span 1.3 eV). In the check's ZrO₂ on GaN, the insulator's conduction edge over the channel's valence edge is 0.32 eV below one group's measured value, and the barrier for holes is 0.75 eV above one group's measured value. Nitrogen moves the valence edge, and this design may miss by another amount.", "quench_ps": 13.8, "partly_crystallised": false, "strongest_bragg_peak_of_the_cations": 0.46, "barriers_ev": {"electrons": 0.606, "holes": 0.326}, "r2scan_gap_at_one_k_point_ev": 2.213, "largest_force_left_ev_angstrom": 0.097, "structure_from_learned_potential": {"lattice_angstrom": [[9.567, 5.524, 0.0], [-9.567, 5.524, 0.0], [0.0, 0.0, 44.447]], "sites_fractional": [["Ga", 0.0028, 0.5056, 0.6304], ["Ga", 0.1655, 0.8363, 0.6313], ["Ga", 0.9996, 0.9994, 0.632], ["Ga", 0.1671, 0.3372, 0.6312], ["Ga", 0.3338, 0.6726, 0.6308], ["Ga", 0.3343, 0.1712, 0.6312], ["Ga", 0.4992, 0.5039, 0.6309], ["Ga", 0.6692, 0.8373, 0.6309], ["Ga", 0.5017, 0.0037, 0.6315], ["Ga", 0.6686, 0.3351, 0.6291], ["Ga", 0.8329, 0.6685, 0.6288], ["Ga", 0.8367, 0.1719, 0.6309], ["N", 0.1672, 0.6724, 0.6163], ["N", 0.3332, 0.0029, 0.6176], ["N", 0.1654, 0.168, 0.6176], ["N", 0.3322, 0.5034, 0.6166], ["N", 0.5034, 0.8394, 0.6166], ["N", 0.5005, 0.3363, 0.6167], ["N", 0.6648, 0.6699, 0.6158], ["N", 0.8358, 0.0046, 0.6174], ["N", 0.6694, 0.1682, 0.6166], ["N", 0.8355, 0.5008, 0.6157], ["N", 0.002, 0.8371, 0.6162], ["N", 0.0011, 0.3369, 0.6168], ["Ga", 0.1668, 0.6676, 0.5726], ["Ga", 0.3332, 0.0001, 0.5731], ["Ga", 0.1662, 0.1665, 0.5732], ["Ga", 0.3332, 0.5004, 0.5728], ["Ga", 0.5007, 0.8342, 0.5728], ["Ga", 0.4998, 0.3338, 0.5726], ["Ga", 0.666, 0.6671, 0.5724], ["Ga", 0.8337, 0.0004, 0.573], ["Ga", 0.6671, 0.1665, 0.5726], ["Ga", 0.8341, 0.5001, 0.5722], ["Ga", 0.0008, 0.8342, 0.5725], ["Ga", 0.0003, 0.3338, 0.5727], ["N", 0.0, 0.5, 0.5584], ["N", 0.1667, 0.8333, 0.5584], ["N", 0.0, 0.0, 0.5584], ["N", 0.1667, 0.3333, 0.5584], ["N", 0.3333, 0.6667, 0.5584], ["N", 0.3333, 0.1667, 0.5584], ["N", 0.5, 0.5, 0.5584], ["N", 0.6667, 0.8333, 0.5584], ["N", 0.5, 0.0, 0.5584], ["N", 0.6667, 0.3333, 0.5584], ["N", 0.8333, 0.6667, 0.5584], ["N", 0.8333, 0.1667, 0.5584], ["Ga", 0.0, 0.5, 0.5144], ["Ga", 0.1667, 0.8333, 0.5144], ["Ga", 0.0, 0.0, 0.5144], ["Ga", 0.1667, 0.3333, 0.5144], ["Ga", 0.3333, 0.6667, 0.5144], ["Ga", 0.3333, 0.1667, 0.5144], ["Ga", 0.5, 0.5, 0.5144], ["Ga", 0.6667, 0.8333, 0.5144], ["Ga", 0.5, 0.0, 0.5144], ["Ga", 0.6667, 0.3333, 0.5144], ["Ga", 0.8333, 0.6667, 0.5144], ["Ga", 0.8333, 0.1667, 0.5144], ["N", 0.1667, 0.6667, 0.5], ["N", 0.3333, 1.0, 0.5], ["N", 0.1667, 0.1667, 0.5], ["N", 0.3333, 0.5, 0.5], ["N", 0.5, 0.8333, 0.5], ["N", 0.5, 0.3333, 0.5], ["N", 0.6667, 0.6667, 0.5], ["N", 0.8333, 1.0, 0.5], ["N", 0.6667, 0.1667, 0.5], ["N", 0.8333, 0.5, 0.5], ["N", 0.0, 0.8333, 0.5], ["N", 1.0, 0.3333, 0.5], ["Ga", 0.1667, 0.6667, 0.456], ["Ga", 0.3333, 1.0, 0.456], ["Ga", 0.1667, 0.1667, 0.456], ["Ga", 0.3333, 0.5, 0.456], ["Ga", 0.5, 0.8333, 0.456], ["Ga", 0.5, 0.3333, 0.456], ["Ga", 0.6667, 0.6667, 0.456], ["Ga", 0.8333, 1.0, 0.456], ["Ga", 0.6667, 0.1667, 0.456], ["Ga", 0.8333, 0.5, 0.456], ["Ga", 0.0, 0.8333, 0.456], ["Ga", 1.0, 0.3333, 0.456], ["N", 0.0, 0.5, 0.4416], ["N", 0.1667, 0.8333, 0.4416], ["N", 0.0, 0.0, 0.4416], ["N", 0.1667, 0.3333, 0.4416], ["N", 0.3333, 0.6667, 0.4416], ["N", 0.3333, 0.1667, 0.4416], ["N", 0.5, 0.5, 0.4416], ["N", 0.6667, 0.8333, 0.4416], ["N", 0.5, 0.0, 0.4416], ["N", 0.6667, 0.3333, 0.4416], ["N", 0.8333, 0.6667, 0.4416], ["N", 0.8333, 0.1667, 0.4416], ["Ga", 0.0, 0.5, 0.3975], ["Ga", 0.1667, 0.8333, 0.3975], ["Ga", 0.0, 0.0, 0.3975], ["Ga", 0.1667, 0.3333, 0.3975], ["Ga", 0.3333, 0.6667, 0.3975], ["Ga", 0.3333, 0.1667, 0.3975], ["Ga", 0.5, 0.5, 0.3975], ["Ga", 0.6667, 0.8333, 0.3975], ["Ga", 0.5, 0.0, 0.3975], ["Ga", 0.6667, 0.3333, 0.3975], ["Ga", 0.8333, 0.6667, 0.3975], ["Ga", 0.8333, 0.1667, 0.3975], ["N", 0.1667, 0.6667, 0.3831], ["N", 0.3333, 1.0, 0.3831], ["N", 0.1667, 0.1667, 0.3831], ["N", 0.3333, 0.5, 0.3831], ["N", 0.5, 0.8333, 0.3831], ["N", 0.5, 0.3333, 0.3831], ["N", 0.6667, 0.6667, 0.3831], ["N", 0.8333, 1.0, 0.3831], ["N", 0.6667, 0.1667, 0.3831], ["N", 0.8333, 0.5, 0.3831], ["N", 0.0, 0.8333, 0.3831], ["N", 1.0, 0.3333, 0.3831], ["H", 0.3333, 1.0, 0.3602], ["H", 0.1667, 0.1667, 0.3602], ["H", 0.3333, 0.5, 0.3602], ["H", 0.5, 0.8333, 0.3602], ["H", 0.6667, 0.6667, 0.3602], ["H", 0.6667, 0.1667, 0.3602], ["H", 0.8333, 0.5, 0.3602], ["H", 0.0, 0.8333, 0.3602], ["H", 1.0, 0.3333, 0.3602], ["Ga", 0.9972, 0.4961, 0.9993], ["Ga", 0.1621, 0.8301, 0.9992], ["Ga", 0.9978, 0.9977, 0.0001], ["Ga", 0.1637, 0.331, 0.998], ["Ga", 0.3349, 0.6622, 0.0011], ["Ga", 0.3285, 0.1618, 0.9991], ["Ga", 0.4985, 0.4968, 0.0011], ["Ga", 0.6658, 0.8355, 0.0032], ["Ga", 0.4964, 0.9968, 0.0008], ["Ga", 0.6646, 0.3315, 0.9986], ["Ga", 0.831, 0.6661, 0.0009], ["Ga", 0.8317, 0.1648, 0.0], ["N", 0.1652, 0.6622, 0.0133], ["N", 0.3304, 0.9974, 0.0146], ["N", 0.1648, 0.1661, 0.0141], ["N", 0.3308, 0.4952, 0.0146], ["N", 0.4968, 0.8322, 0.0156], ["N", 0.4985, 0.3298, 0.0137], ["N", 0.6633, 0.6657, 0.0148], ["N", 0.8335, 0.001, 0.015], ["N", 0.6645, 0.1652, 0.0135], ["N", 0.8307, 0.4962, 0.0141], ["N", 0.9973, 0.8306, 0.015], ["N", 0.9979, 0.3309, 0.014], ["Ga", 0.1662, 0.6662, 0.0579], ["Ga", 0.3328, 0.9998, 0.0583], ["Ga", 0.1667, 0.167, 0.0579], ["Ga", 0.3325, 0.4989, 0.0585], ["Ga", 0.4992, 0.8334, 0.0592], ["Ga", 0.4999, 0.3323, 0.0581], ["Ga", 0.6664, 0.6662, 0.0588], ["Ga", 0.8345, 0.0009, 0.0588], ["Ga", 0.6666, 0.1668, 0.0581], ["Ga", 0.833, 0.499, 0.0581], ["Ga", 0.0001, 0.8333, 0.0585], ["Ga", 0.0004, 0.3333, 0.058], ["N", 0.0, 0.5, 0.0728], ["N", 0.1667, 0.8333, 0.0728], ["N", 0.0, 0.0, 0.0728], ["N", 0.1667, 0.3333, 0.0728], ["N", 0.3333, 0.6667, 0.0728], ["N", 0.3333, 0.1667, 0.0728], ["N", 0.5, 0.5, 0.0728], ["N", 0.6667, 0.8333, 0.0728], ["N", 0.5, 0.0, 0.0728], ["N", 0.6667, 0.3333, 0.0728], ["N", 0.8333, 0.6667, 0.0728], ["N", 0.8333, 0.1667, 0.0728], ["Ga", 0.0, 0.5, 0.1169], ["Ga", 0.1667, 0.8333, 0.1169], ["Ga", 0.0, 0.0, 0.1169], ["Ga", 0.1667, 0.3333, 0.1169], ["Ga", 0.3333, 0.6667, 0.1169], ["Ga", 0.3333, 0.1667, 0.1169], ["Ga", 0.5, 0.5, 0.1169], ["Ga", 0.6667, 0.8333, 0.1169], ["Ga", 0.5, 0.0, 0.1169], ["Ga", 0.6667, 0.3333, 0.1169], ["Ga", 0.8333, 0.6667, 0.1169], ["Ga", 0.8333, 0.1667, 0.1169], ["N", 0.1667, 0.6667, 0.1313], ["N", 0.3333, 1.0, 0.1313], ["N", 0.1667, 0.1667, 0.1313], ["N", 0.3333, 0.5, 0.1313], ["N", 0.5, 0.8333, 0.1313], ["N", 0.5, 0.3333, 0.1313], ["N", 0.6667, 0.6667, 0.1313], ["N", 0.8333, 1.0, 0.1313], ["N", 0.6667, 0.1667, 0.1313], ["N", 0.8333, 0.5, 0.1313], ["N", 0.0, 0.8333, 0.1313], ["N", 1.0, 0.3333, 0.1313], ["Ga", 0.1667, 0.6667, 0.1753], ["Ga", 0.3333, 1.0, 0.1753], ["Ga", 0.1667, 0.1667, 0.1753], ["Ga", 0.3333, 0.5, 0.1753], ["Ga", 0.5, 0.8333, 0.1753], ["Ga", 0.5, 0.3333, 0.1753], ["Ga", 0.6667, 0.6667, 0.1753], ["Ga", 0.8333, 1.0, 0.1753], ["Ga", 0.6667, 0.1667, 0.1753], ["Ga", 0.8333, 0.5, 0.1753], ["Ga", 0.0, 0.8333, 0.1753], ["Ga", 1.0, 0.3333, 0.1753], ["N", 0.0, 0.5, 0.1897], ["N", 0.1667, 0.8333, 0.1897], ["N", 0.0, 0.0, 0.1897], ["N", 0.1667, 0.3333, 0.1897], ["N", 0.3333, 0.6667, 0.1897], ["N", 0.3333, 0.1667, 0.1897], ["N", 0.5, 0.5, 0.1897], ["N", 0.6667, 0.8333, 0.1897], ["N", 0.5, 0.0, 0.1897], ["N", 0.6667, 0.3333, 0.1897], ["N", 0.8333, 0.6667, 0.1897], ["N", 0.8333, 0.1667, 0.1897], ["Ga", 0.0, 0.5, 0.2337], ["Ga", 0.1667, 0.8333, 0.2337], ["Ga", 0.0, 0.0, 0.2337], ["Ga", 0.1667, 0.3333, 0.2337], ["Ga", 0.3333, 0.6667, 0.2337], ["Ga", 0.3333, 0.1667, 0.2337], ["Ga", 0.5, 0.5, 0.2337], ["Ga", 0.6667, 0.8333, 0.2337], ["Ga", 0.5, 0.0, 0.2337], ["Ga", 0.6667, 0.3333, 0.2337], ["Ga", 0.8333, 0.6667, 0.2337], ["Ga", 0.8333, 0.1667, 0.2337], ["N", 0.1667, 0.6667, 0.2481], ["N", 0.3333, 1.0, 0.2481], ["N", 0.1667, 0.1667, 0.2481], ["N", 0.3333, 0.5, 0.2481], ["N", 0.5, 0.8333, 0.2481], ["N", 0.5, 0.3333, 0.2481], ["N", 0.6667, 0.6667, 0.2481], ["N", 0.8333, 1.0, 0.2481], ["N", 0.6667, 0.1667, 0.2481], ["N", 0.8333, 0.5, 0.2481], ["N", 0.0, 0.8333, 0.2481], ["N", 1.0, 0.3333, 0.2481], ["H", 0.3333, 1.0, 0.2711], ["H", 0.1667, 0.1667, 0.2711], ["H", 0.3333, 0.5, 0.2711], ["H", 0.5, 0.8333, 0.2711], ["H", 0.6667, 0.6667, 0.2711], ["H", 0.6667, 0.1667, 0.2711], ["H", 0.8333, 0.5, 0.2711], ["H", 0.0, 0.8333, 0.2711], ["H", 1.0, 0.3333, 0.2711], ["O", 0.4651, 0.2873, 0.9038], ["O", 0.8732, 0.9409, 0.8478], ["O", 0.6862, 0.0242, 0.7226], ["Zr", 0.5182, 0.9222, 0.7536], ["Hf", 0.2745, 0.5329, 0.8758], ["Zr", 0.0676, 0.6672, 0.8709], ["N", 0.4134, 0.7179, 0.849], ["N", 0.0023, 0.1761, 0.7924], ["Zr", 0.7817, 0.4839, 0.8131], ["O", 0.0543, 0.7357, 0.7283], ["N", 0.9043, 0.43, 0.7905], ["N", 0.1685, 0.1408, 0.8423], ["Hf", 0.4915, 0.6796, 0.6931], ["Hf", 0.2061, 0.8805, 0.7619], ["N", 0.2372, 0.4869, 0.8017], ["N", 0.6389, 0.0409, 0.8456], ["O", 0.6741, 0.3348, 0.6713], ["Zr", 0.2609, 0.3005, 0.8114], ["O", 0.4024, 0.445, 0.8444], ["N", 0.1704, 0.835, 0.957], ["O", 0.6235, 0.1163, 0.9048], ["O", 0.4098, 0.5177, 0.9041], ["O", 0.1591, 0.8396, 0.6753], ["N", 0.2306, 0.8272, 0.8476], ["Hf", 0.261, 0.6986, 0.8145], ["O", 0.1198, 0.3435, 0.8892], ["O", 0.2177, 0.6493, 0.9008], ["Hf", 0.0382, 0.1164, 0.8769], ["Hf", 0.8357, 0.0021, 0.7008], ["Hf", 0.1926, 0.6917, 0.6992], ["O", 0.5224, 0.5519, 0.7831], ["O", 0.9705, 0.9684, 0.6738], ["N", 0.3445, 0.703, 0.6723], ["Zr", 0.5372, 0.6744, 0.9353], ["N", 0.161, 0.3404, 0.9551], ["O", 0.8298, 0.1606, 0.9572], ["Hf", 0.7645, 0.2343, 0.8729], ["Zr", 0.5275, 0.6551, 0.8233], ["Hf", 0.0149, 0.3609, 0.7007], ["N", 0.3303, 0.8495, 0.7283], ["O", 0.6588, 0.324, 0.9546], ["O", 0.9982, 0.9885, 0.959], ["Zr", 0.7911, 0.0348, 0.8179], ["Zr", 0.5626, 0.1416, 0.8132], ["Hf", 0.9452, 0.793, 0.7005], ["N", 0.7811, 0.6062, 0.7278], ["N", 0.2709, 0.2993, 0.7601], ["N", 0.5137, 0.1315, 0.7307], ["O", 0.8106, 0.6393, 0.9604], ["O", 0.4888, 0.4966, 0.9585], ["N", 0.4947, 0.5043, 0.6741], ["O", 0.5007, 0.8406, 0.9094], ["O", 0.8475, 0.1823, 0.6747], ["Zr", 0.3188, 0.3308, 0.7008], ["Zr", 0.67, 0.1836, 0.7018], ["O", 0.497, 0.9943, 0.9578], ["O", 0.0927, 0.9409, 0.7931], ["Zr", 0.7009, 0.9947, 0.928], ["N", 0.917, 0.6783, 0.8451], ["N", 0.2274, 0.0562, 0.7354], ["O", 0.008, 0.9282, 0.8949], ["O", 0.9104, 0.2298, 0.8442], ["Zr", 0.9063, 0.8113, 0.8152], ["Zr", 0.994, 0.3182, 0.9314], ["O", 0.3204, 0.5049, 0.7165], ["Hf", 0.5579, 0.4206, 0.8708], ["Zr", 0.313, 0.805, 0.9366], ["Zr", 0.9257, 0.5456, 0.7507], ["Hf", 0.6667, 0.493, 0.692], ["O", 0.498, 0.3703, 0.7233], ["O", 0.723, 0.8268, 0.7998], ["O", 0.0105, 0.1864, 0.7211], ["O", 0.6653, 0.06, 0.786], ["Zr", 0.4346, 0.2331, 0.759], ["Zr", 0.3619, 0.5491, 0.761], ["O", 0.4323, 0.0868, 0.8513], ["O", 0.3406, 0.9672, 0.9072], ["O", 0.1857, 0.1628, 0.9083], ["O", 0.659, 0.849, 0.9615], ["Hf", 0.022, 0.3643, 0.81], ["N", 0.3795, 0.9818, 0.7893], ["N", 0.8242, 0.6564, 0.6698], ["O", 0.3788, 0.2076, 0.8054], ["O", 0.3261, 0.1764, 0.6735], ["O", 0.6221, 0.3191, 0.7855], ["O", 0.1018, 0.525, 0.73], ["O", 0.6963, 0.5403, 0.902], ["O", 0.6626, 0.6328, 0.8498], ["Hf", 0.3175, 0.327, 0.9337], ["O", 0.8706, 0.1274, 0.9012], ["O", 0.6728, 0.8456, 0.6737], ["N", 0.3267, 0.1602, 0.956], ["O", 0.1265, 0.691, 0.782], ["O", 0.8408, 0.3589, 0.7213], ["Hf", 0.0745, 0.1129, 0.7555], ["O", 0.0356, 0.5137, 0.672], ["Zr", 0.3446, 0.0259, 0.7012], ["Hf", 0.8278, 0.511, 0.9341], ["Hf", 0.4904, 0.1568, 0.9329], ["O", 0.8858, 0.3959, 0.901], ["O", 0.5081, 0.0441, 0.6724], ["Hf", 0.2532, 0.0191, 0.8292], ["O", 0.3716, 0.6776, 0.9588], ["O", 0.9619, 0.682, 0.9069], ["O", 0.4263, 0.7453, 0.786], ["O", 0.1596, 0.3324, 0.6732], ["O", 0.9711, 0.4707, 0.9567], ["O", 0.1059, 0.5336, 0.8449], ["N", 0.8299, 0.6492, 0.785], ["Hf", 0.4451, 0.9191, 0.8706], ["Hf", 0.1345, 0.9804, 0.9342], ["N", 0.8825, 0.9, 0.7339], ["Zr", 0.827, 0.7452, 0.8851], ["Zr", 0.7176, 0.715, 0.7553], ["N", 0.6744, 0.34, 0.8498], ["O", 0.7111, 0.809, 0.9082], ["N", 0.5483, 0.7378, 0.7369]]}, "structure_after_r2scan": {"lattice_angstrom": [[9.567, 5.524, 0.0], [-9.567, 5.524, 0.0], [0.0, 0.0, 44.447]], "sites_fractional": [["Ga", 0.0035, 0.505, 0.631], ["Ga", 0.1655, 0.8351, 0.6319], ["Ga", 0.9998, 0.9984, 0.6325], ["Ga", 0.1662, 0.3358, 0.6308], ["Ga", 0.3343, 0.6726, 0.6311], ["Ga", 0.3343, 0.1698, 0.6315], ["Ga", 0.5, 0.504, 0.6305], ["Ga", 0.6697, 0.8371, 0.6308], ["Ga", 0.5014, 0.0027, 0.6321], ["Ga", 0.6691, 0.3342, 0.6295], ["Ga", 0.833, 0.6682, 0.6293], ["Ga", 0.8366, 0.1708, 0.6314], ["N", 0.1673, 0.6718, 0.6165], ["N", 0.3332, 0.0017, 0.6179], ["N", 0.1656, 0.1668, 0.6177], ["N", 0.3321, 0.5027, 0.6165], ["N", 0.5043, 0.8394, 0.6166], ["N", 0.501, 0.3353, 0.6168], ["N", 0.6658, 0.6702, 0.6157], ["N", 0.8367, 0.0043, 0.6175], ["N", 0.6694, 0.1674, 0.6169], ["N", 0.836, 0.5004, 0.616], ["N", 0.0026, 0.8366, 0.6164], ["N", 0.0005, 0.3362, 0.6168], ["Ga", 0.1668, 0.6676, 0.5728], ["Ga", 0.3332, 0.9999, 0.5734], ["Ga", 0.1662, 0.1663, 0.5733], ["Ga", 0.3332, 0.5006, 0.5729], ["Ga", 0.5008, 0.8344, 0.573], ["Ga", 0.4999, 0.3336, 0.5728], ["Ga", 0.6662, 0.6672, 0.5724], ["Ga", 0.8339, 0.0005, 0.5732], ["Ga", 0.667, 0.1663, 0.5729], ["Ga", 0.8341, 0.5, 0.5725], ["Ga", 0.0009, 0.8342, 0.5728], ["Ga", 0.0, 0.3338, 0.5729], ["N", 0.0, 0.5, 0.5584], ["N", 0.1667, 0.8333, 0.5584], ["N", 0.0, 0.0, 0.5584], ["N", 0.1667, 0.3333, 0.5584], ["N", 0.3333, 0.6667, 0.5584], ["N", 0.3333, 0.1667, 0.5584], ["N", 0.5, 0.5, 0.5584], ["N", 0.6667, 0.8333, 0.5584], ["N", 0.5, 0.0, 0.5584], ["N", 0.6667, 0.3333, 0.5584], ["N", 0.8333, 0.6667, 0.5584], ["N", 0.8333, 0.1667, 0.5584], ["Ga", 0.0, 0.5, 0.5144], ["Ga", 0.1667, 0.8333, 0.5144], ["Ga", 0.0, 0.0, 0.5144], ["Ga", 0.1667, 0.3333, 0.5144], ["Ga", 0.3333, 0.6667, 0.5144], ["Ga", 0.3333, 0.1667, 0.5144], ["Ga", 0.5, 0.5, 0.5144], ["Ga", 0.6667, 0.8333, 0.5144], ["Ga", 0.5, 0.0, 0.5144], ["Ga", 0.6667, 0.3333, 0.5144], ["Ga", 0.8333, 0.6667, 0.5144], ["Ga", 0.8333, 0.1667, 0.5144], ["N", 0.1667, 0.6667, 0.5], ["N", 0.3333, 1.0, 0.5], ["N", 0.1667, 0.1667, 0.5], ["N", 0.3333, 0.5, 0.5], ["N", 0.5, 0.8333, 0.5], ["N", 0.5, 0.3333, 0.5], ["N", 0.6667, 0.6667, 0.5], ["N", 0.8333, 1.0, 0.5], ["N", 0.6667, 0.1667, 0.5], ["N", 0.8333, 0.5, 0.5], ["N", 0.0, 0.8333, 0.5], ["N", 1.0, 0.3333, 0.5], ["Ga", 0.1667, 0.6667, 0.456], ["Ga", 0.3333, 1.0, 0.456], ["Ga", 0.1667, 0.1667, 0.456], ["Ga", 0.3333, 0.5, 0.456], ["Ga", 0.5, 0.8333, 0.456], ["Ga", 0.5, 0.3333, 0.456], ["Ga", 0.6667, 0.6667, 0.456], ["Ga", 0.8333, 1.0, 0.456], ["Ga", 0.6667, 0.1667, 0.456], ["Ga", 0.8333, 0.5, 0.456], ["Ga", 0.0, 0.8333, 0.456], ["Ga", 1.0, 0.3333, 0.456], ["N", 0.0, 0.5, 0.4416], ["N", 0.1667, 0.8333, 0.4416], ["N", 0.0, 0.0, 0.4416], ["N", 0.1667, 0.3333, 0.4416], ["N", 0.3333, 0.6667, 0.4416], ["N", 0.3333, 0.1667, 0.4416], ["N", 0.5, 0.5, 0.4416], ["N", 0.6667, 0.8333, 0.4416], ["N", 0.5, 0.0, 0.4416], ["N", 0.6667, 0.3333, 0.4416], ["N", 0.8333, 0.6667, 0.4416], ["N", 0.8333, 0.1667, 0.4416], ["Ga", 0.0, 0.5, 0.3975], ["Ga", 0.1667, 0.8333, 0.3975], ["Ga", 0.0, 0.0, 0.3975], ["Ga", 0.1667, 0.3333, 0.3975], ["Ga", 0.3333, 0.6667, 0.3975], ["Ga", 0.3333, 0.1667, 0.3975], ["Ga", 0.5, 0.5, 0.3975], ["Ga", 0.6667, 0.8333, 0.3975], ["Ga", 0.5, 0.0, 0.3975], ["Ga", 0.6667, 0.3333, 0.3975], ["Ga", 0.8333, 0.6667, 0.3975], ["Ga", 0.8333, 0.1667, 0.3975], ["N", 0.1667, 0.6667, 0.3831], ["N", 0.3333, 1.0, 0.3831], ["N", 0.1667, 0.1667, 0.3831], ["N", 0.3333, 0.5, 0.3831], ["N", 0.5, 0.8333, 0.3831], ["N", 0.5, 0.3333, 0.3831], ["N", 0.6667, 0.6667, 0.3831], ["N", 0.8333, 1.0, 0.3831], ["N", 0.6667, 0.1667, 0.3831], ["N", 0.8333, 0.5, 0.3831], ["N", 0.0, 0.8333, 0.3831], ["N", 1.0, 0.3333, 0.3831], ["H", 0.3333, 1.0, 0.3602], ["H", 0.1667, 0.1667, 0.3602], ["H", 0.3333, 0.5, 0.3602], ["H", 0.5, 0.8333, 0.3602], ["H", 0.6667, 0.6667, 0.3602], ["H", 0.6667, 0.1667, 0.3602], ["H", 0.8333, 0.5, 0.3602], ["H", 0.0, 0.8333, 0.3602], ["H", 1.0, 0.3333, 0.3602], ["Ga", 0.9977, 0.4954, 0.9995], ["Ga", 0.1638, 0.8301, 0.9995], ["Ga", 0.9997, 0.9971, 0.0005], ["Ga", 0.1648, 0.3308, 0.9982], ["Ga", 0.336, 0.6622, 0.0012], ["Ga", 0.3298, 0.1617, 0.9989], ["Ga", 0.4992, 0.4967, 0.0009], ["Ga", 0.6664, 0.8349, 0.003], ["Ga", 0.4975, 0.9968, 0.0006], ["Ga", 0.6655, 0.3313, 0.9985], ["Ga", 0.8325, 0.6655, 0.0011], ["Ga", 0.8326, 0.1643, 1.0], ["N", 0.1662, 0.6614, 0.0135], ["N", 0.3322, 0.9977, 0.0148], ["N", 0.1661, 0.1659, 0.0143], ["N", 0.3321, 0.4955, 0.0148], ["N", 0.4979, 0.8324, 0.0157], ["N", 0.4998, 0.3301, 0.0137], ["N", 0.6645, 0.6654, 0.0148], ["N", 0.8346, 0.0005, 0.0149], ["N", 0.6658, 0.1652, 0.0135], ["N", 0.8315, 0.4952, 0.0143], ["N", 0.9986, 0.8301, 0.0153], ["N", 0.9985, 0.3303, 0.0141], ["Ga", 0.1663, 0.666, 0.0579], ["Ga", 0.333, 0.0, 0.0582], ["Ga", 0.167, 0.1671, 0.0579], ["Ga", 0.3326, 0.4989, 0.0584], ["Ga", 0.4993, 0.8335, 0.0591], ["Ga", 0.4999, 0.3324, 0.0579], ["Ga", 0.6664, 0.6662, 0.0587], ["Ga", 0.8344, 0.0009, 0.0587], ["Ga", 0.6667, 0.1669, 0.0579], ["Ga", 0.833, 0.4989, 0.0581], ["Ga", 0.0002, 0.8332, 0.0586], ["Ga", 0.0004, 0.3332, 0.058], ["N", 0.0, 0.5, 0.0728], ["N", 0.1667, 0.8333, 0.0728], ["N", 0.0, 0.0, 0.0728], ["N", 0.1667, 0.3333, 0.0728], ["N", 0.3333, 0.6667, 0.0728], ["N", 0.3333, 0.1667, 0.0728], ["N", 0.5, 0.5, 0.0728], ["N", 0.6667, 0.8333, 0.0728], ["N", 0.5, 0.0, 0.0728], ["N", 0.6667, 0.3333, 0.0728], ["N", 0.8333, 0.6667, 0.0728], ["N", 0.8333, 0.1667, 0.0728], ["Ga", 0.0, 0.5, 0.1169], ["Ga", 0.1667, 0.8333, 0.1169], ["Ga", 0.0, 0.0, 0.1169], ["Ga", 0.1667, 0.3333, 0.1169], ["Ga", 0.3333, 0.6667, 0.1169], ["Ga", 0.3333, 0.1667, 0.1169], ["Ga", 0.5, 0.5, 0.1169], ["Ga", 0.6667, 0.8333, 0.1169], ["Ga", 0.5, 0.0, 0.1169], ["Ga", 0.6667, 0.3333, 0.1169], ["Ga", 0.8333, 0.6667, 0.1169], ["Ga", 0.8333, 0.1667, 0.1169], ["N", 0.1667, 0.6667, 0.1313], ["N", 0.3333, 1.0, 0.1313], ["N", 0.1667, 0.1667, 0.1313], ["N", 0.3333, 0.5, 0.1313], ["N", 0.5, 0.8333, 0.1313], ["N", 0.5, 0.3333, 0.1313], ["N", 0.6667, 0.6667, 0.1313], ["N", 0.8333, 1.0, 0.1313], ["N", 0.6667, 0.1667, 0.1313], ["N", 0.8333, 0.5, 0.1313], ["N", 0.0, 0.8333, 0.1313], ["N", 1.0, 0.3333, 0.1313], ["Ga", 0.1667, 0.6667, 0.1753], ["Ga", 0.3333, 1.0, 0.1753], ["Ga", 0.1667, 0.1667, 0.1753], ["Ga", 0.3333, 0.5, 0.1753], ["Ga", 0.5, 0.8333, 0.1753], ["Ga", 0.5, 0.3333, 0.1753], ["Ga", 0.6667, 0.6667, 0.1753], ["Ga", 0.8333, 1.0, 0.1753], ["Ga", 0.6667, 0.1667, 0.1753], ["Ga", 0.8333, 0.5, 0.1753], ["Ga", 0.0, 0.8333, 0.1753], ["Ga", 1.0, 0.3333, 0.1753], ["N", 0.0, 0.5, 0.1897], ["N", 0.1667, 0.8333, 0.1897], ["N", 0.0, 0.0, 0.1897], ["N", 0.1667, 0.3333, 0.1897], ["N", 0.3333, 0.6667, 0.1897], ["N", 0.3333, 0.1667, 0.1897], ["N", 0.5, 0.5, 0.1897], ["N", 0.6667, 0.8333, 0.1897], ["N", 0.5, 0.0, 0.1897], ["N", 0.6667, 0.3333, 0.1897], ["N", 0.8333, 0.6667, 0.1897], ["N", 0.8333, 0.1667, 0.1897], ["Ga", 0.0, 0.5, 0.2337], ["Ga", 0.1667, 0.8333, 0.2337], ["Ga", 0.0, 0.0, 0.2337], ["Ga", 0.1667, 0.3333, 0.2337], ["Ga", 0.3333, 0.6667, 0.2337], ["Ga", 0.3333, 0.1667, 0.2337], ["Ga", 0.5, 0.5, 0.2337], ["Ga", 0.6667, 0.8333, 0.2337], ["Ga", 0.5, 0.0, 0.2337], ["Ga", 0.6667, 0.3333, 0.2337], ["Ga", 0.8333, 0.6667, 0.2337], ["Ga", 0.8333, 0.1667, 0.2337], ["N", 0.1667, 0.6667, 0.2481], ["N", 0.3333, 1.0, 0.2481], ["N", 0.1667, 0.1667, 0.2481], ["N", 0.3333, 0.5, 0.2481], ["N", 0.5, 0.8333, 0.2481], ["N", 0.5, 0.3333, 0.2481], ["N", 0.6667, 0.6667, 0.2481], ["N", 0.8333, 1.0, 0.2481], ["N", 0.6667, 0.1667, 0.2481], ["N", 0.8333, 0.5, 0.2481], ["N", 0.0, 0.8333, 0.2481], ["N", 1.0, 0.3333, 0.2481], ["H", 0.3333, 1.0, 0.2711], ["H", 0.1667, 0.1667, 0.2711], ["H", 0.3333, 0.5, 0.2711], ["H", 0.5, 0.8333, 0.2711], ["H", 0.6667, 0.6667, 0.2711], ["H", 0.6667, 0.1667, 0.2711], ["H", 0.8333, 0.5, 0.2711], ["H", 0.0, 0.8333, 0.2711], ["H", 1.0, 0.3333, 0.2711], ["O", 0.4661, 0.2866, 0.904], ["O", 0.8735, 0.9374, 0.848], ["O", 0.6809, 0.0158, 0.7225], ["Zr", 0.5182, 0.9001, 0.7546], ["Hf", 0.2728, 0.5308, 0.8758], ["Zr", 0.0629, 0.6571, 0.8708], ["N", 0.4137, 0.7132, 0.8492], ["N", 0.0031, 0.1683, 0.7935], ["Zr", 0.772, 0.4707, 0.8126], ["O", 0.0585, 0.7349, 0.7292], ["N", 0.8971, 0.4176, 0.791], ["N", 0.1718, 0.1375, 0.8435], ["Hf", 0.493, 0.6801, 0.6927], ["Hf", 0.2049, 0.8717, 0.7631], ["N", 0.2397, 0.4799, 0.802], ["N", 0.6413, 0.0402, 0.8451], ["O", 0.6755, 0.3337, 0.6716], ["Zr", 0.263, 0.2924, 0.8124], ["O", 0.4055, 0.438, 0.8443], ["N", 0.1745, 0.8343, 0.9577], ["O", 0.6246, 0.1137, 0.9044], ["O", 0.4094, 0.5146, 0.9039], ["O", 0.158, 0.8366, 0.6759], ["N", 0.2312, 0.8208, 0.8497], ["Hf", 0.2682, 0.7045, 0.814], ["O", 0.1218, 0.3404, 0.8904], ["O", 0.2163, 0.6428, 0.9014], ["Hf", 0.0367, 0.1129, 0.8772], ["Hf", 0.8362, 0.9994, 0.7014], ["Hf", 0.1959, 0.6905, 0.7], ["O", 0.5238, 0.5385, 0.7833], ["O", 0.972, 0.9674, 0.6742], ["N", 0.3466, 0.7057, 0.6723], ["Zr", 0.5374, 0.6725, 0.9346], ["N", 0.1613, 0.3379, 0.9556], ["O", 0.8312, 0.1581, 0.9575], ["Hf", 0.7647, 0.2312, 0.8722], ["Zr", 0.5255, 0.6483, 0.8228], ["Hf", 0.0151, 0.3587, 0.701], ["N", 0.3355, 0.8487, 0.7292], ["O", 0.6592, 0.3222, 0.9549], ["O", 0.0038, 0.9852, 0.9597], ["Zr", 0.796, 0.031, 0.8176], ["Zr", 0.5535, 0.1223, 0.8116], ["Hf", 0.9503, 0.7927, 0.7009], ["N", 0.7873, 0.6027, 0.728], ["N", 0.2688, 0.2989, 0.7603], ["N", 0.5136, 0.1434, 0.7299], ["O", 0.8165, 0.6369, 0.961], ["O", 0.4879, 0.4961, 0.9587], ["N", 0.4965, 0.5051, 0.6736], ["O", 0.5018, 0.8377, 0.9097], ["O", 0.848, 0.1798, 0.6748], ["Zr", 0.3234, 0.3391, 0.6982], ["Zr", 0.6692, 0.1785, 0.7022], ["O", 0.499, 0.9949, 0.958], ["O", 0.0936, 0.9295, 0.7945], ["Zr", 0.702, 0.9923, 0.928], ["N", 0.9154, 0.6754, 0.846], ["N", 0.2296, 0.0518, 0.7375], ["O", 0.0072, 0.9261, 0.8951], ["O", 0.9147, 0.2267, 0.8445], ["Zr", 0.9042, 0.803, 0.8153], ["Zr", 0.9947, 0.3162, 0.9314], ["O", 0.3155, 0.5048, 0.7156], ["Hf", 0.5607, 0.4218, 0.8714], ["Zr", 0.3129, 0.8023, 0.9364], ["Zr", 0.9283, 0.5402, 0.7514], ["Hf", 0.6704, 0.4919, 0.6924], ["O", 0.499, 0.3875, 0.724], ["O", 0.723, 0.8193, 0.8], ["O", 0.0067, 0.1834, 0.7219], ["O", 0.6619, 0.0465, 0.7856], ["Zr", 0.4374, 0.2439, 0.7579], ["Zr", 0.3614, 0.5333, 0.7608], ["O", 0.4333, 0.0824, 0.8506], ["O", 0.3427, 0.9664, 0.9077], ["O", 0.1841, 0.1587, 0.9086], ["O", 0.6587, 0.8461, 0.9616], ["Hf", 0.0246, 0.3621, 0.8103], ["N", 0.3705, 0.9403, 0.7935], ["N", 0.8238, 0.6567, 0.6703], ["O", 0.3636, 0.181, 0.8028], ["O", 0.3274, 0.1764, 0.6738], ["O", 0.613, 0.3094, 0.7865], ["O", 0.1003, 0.5216, 0.7304], ["O", 0.6966, 0.5412, 0.9032], ["O", 0.6618, 0.6325, 0.8506], ["Hf", 0.3157, 0.3251, 0.933], ["O", 0.8713, 0.1246, 0.9016], ["O", 0.6729, 0.8441, 0.6734], ["N", 0.3284, 0.1598, 0.956], ["O", 0.1232, 0.6783, 0.7822], ["O", 0.8409, 0.3533, 0.7216], ["Hf", 0.076, 0.1107, 0.7554], ["O", 0.0374, 0.5129, 0.6724], ["Zr", 0.3441, 0.0263, 0.7023], ["Hf", 0.8292, 0.5092, 0.9339], ["Hf", 0.4918, 0.1559, 0.9325], ["O", 0.8864, 0.3937, 0.9012], ["O", 0.5072, 0.0412, 0.6729], ["Hf", 0.2475, 0.0076, 0.831], ["O", 0.3726, 0.6779, 0.9592], ["O", 0.9642, 0.6812, 0.9072], ["O", 0.4329, 0.731, 0.7864], ["O", 0.1582, 0.3294, 0.6726], ["O", 0.9707, 0.4674, 0.9573], ["O", 0.1086, 0.5282, 0.8449], ["N", 0.8311, 0.642, 0.7852], ["Hf", 0.4476, 0.916, 0.8706], ["Hf", 0.1364, 0.9768, 0.9339], ["N", 0.8847, 0.8965, 0.7339], ["Zr", 0.8279, 0.7435, 0.8852], ["Zr", 0.7199, 0.708, 0.7554], ["N", 0.6774, 0.3416, 0.8512], ["O", 0.7138, 0.8093, 0.9091], ["N", 0.5492, 0.7275, 0.7369]]}, "definitions": "The barrier for holes is the channel's valence edge less the insulator's, and that for electrons is the insulator's conduction edge less the channel's. By our own rule, the glass's valence edge passes over one filled level for every 20 anions, which in oxides usually puts it 0.2 to 0.7 eV under the highest, and with nitrogen can put it further. Its conduction edge passes over up to as many empty levels that are spread over fewer than ten atoms.", "run_times": ["r²SCAN and HSE06 on the channel's crystal (4 atoms): 11 s on 16 vCPUs (Intel Xeon).", "melt, quench and vibrations of the glass with PET-MAD, 6 runs (104 atoms): 1,840 to 3,046 s each on 4 vCPUs (AMD EPYC).", "r²SCAN relaxation of the glass in the DFT code, 6 runs (104 atoms): 248 to 1,018 s each on 16 vCPUs (Intel Xeon).", "levels of the glass in the DFT code, once with HSE06 and twice with dielectric-dependent PBE0, 6 runs (104 atoms): 419 to 1,537 s each on 16 vCPUs (Intel Xeon).", "melt and quench of the insulator on the channel with PET-MAD, 10 runs (285 atoms): 787 to 1,950 s each on 16 vCPUs (AMD EPYC).", "r²SCAN relaxation of the stack in the DFT code, 10 runs (375 atoms): 430 to 2,099 s each on 16 vCPUs (Intel Xeon)."]}